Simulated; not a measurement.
{"material": "amorphous Sb₂₆Ge₂₀S₄₉Se₅", "nominal_atomic_percent": {"Ge": 20.0, "S": 49.0, "Sb": 26.0, "Se": 5.0}, "how_its_cells_were_made": "A learned potential (a NEP) cooled 6 melts of about 100 atoms (starting temperature 1200 K) at 0.7 K/ps, under 0.3 GPa, and another, PET-MAD, annealed them. VASP, in r²SCAN+rVV10 without spin, then relaxed each glass's atoms and volume at 0 K. The melts were cooled under a load, which was chosen to bring six trial glasses near their measured densities. So fast a quench leaves more disorder than a real glass has, and the composition may really crystallise or unmix.", "cell": "Number 2 of 6. One cell's values scatter about the glass's.", "atoms_in_the_cell": {"Ge": 20, "S": 49, "Sb": 26, "Se": 5}, "structure": {"method": "A learned potential's quench, last relaxed in r²SCAN+rVV10 by our DFT code.", "cubic_cell_side_angstrom": 13.952, "positions_angstrom": {"Ge": [[10.99, 12.72, 12.89], [8.42, 9.12, 3.34], [12.08, 2.73, 13.51], [1.38, 7.88, 9.78], [5.44, 4.75, 13.75], [11.25, 4.77, 1.84], [1.22, 7.86, 13.48], [3.35, 11.41, 8.26], [3.84, 4.39, 6.16], [2.91, 13.45, 3.44], [3.28, 10.37, 1.84], [7.54, 4.58, 3.16], [5.36, 2.13, 11.22], [3.18, 6.76, 8.56], [8.77, 6.74, 12.07], [6.18, 0.27, 9.05], [6.61, 8.79, 1.44], [9.28, 8.48, 9.19], [5.21, 2.03, 2.24], [8.19, 11.78, 0.4]], "S": [[8.25, 6.8, 8.2], [5.91, 2.48, 9.08], [2.36, 13.48, 9.18], [13.95, 7.11, 11.41], [4.07, 1.28, 4.03], [3.21, 2.7, 11.41], [0.22, 8.43, 7.96], [5.01, 13.25, 7.33], [4.47, 12.03, 2.75], [11.88, 13.15, 2.27], [11.96, 8.65, 5.6], [5.44, 10.89, 9.43], [3.01, 4.53, 8.29], [4.47, 4.11, 1.84], [13.91, 11.99, 11.8], [8.4, 8.84, 11.22], [8.32, 13.78, 8.66], [11.63, 1.07, 12.05], [13.34, 9.25, 0.02], [10.95, 6.88, 12.81], [7.74, 7.92, 5.14], [13.0, 5.4, 4.32], [1.94, 12.85, 5.42], [10.26, 12.74, 5.5], [2.74, 11.08, 13.74], [9.82, 4.11, 3.67], [0.08, 6.22, 0.82], [12.43, 2.48, 1.78], [5.49, 13.84, 11.15], [6.33, 10.6, 0.03], [9.29, 10.39, 8.12], [0.01, 3.54, 12.71], [5.09, 7.1, 9.65], [10.93, 11.99, 10.59], [4.83, 6.26, 5.53], [4.66, 10.2, 5.51], [11.41, 7.75, 9.22], [5.5, 2.97, 5.96], [6.67, 3.2, 12.67], [1.32, 10.15, 2.79], [2.02, 3.9, 4.97], [11.28, 4.6, 7.17], [4.39, 8.41, 1.88], [8.63, 13.35, 12.88], [8.17, 12.79, 2.46], [4.88, 0.7, 0.49], [10.17, 7.54, 2.69], [7.3, 2.26, 2.84], [1.33, 0.04, 2.0]], "Sb": [[13.1, 1.23, 4.91], [10.72, 6.4, 5.3], [2.38, 0.78, 7.1], [12.2, 8.97, 3.2], [8.58, 5.05, 9.89], [10.23, 1.04, 2.19], [12.13, 13.84, 8.84], [6.4, 11.91, 5.61], [4.84, 9.15, 11.03], [0.02, 0.33, 11.07], [2.53, 0.96, 13.83], [10.2, 1.31, 5.12], [0.56, 5.3, 6.42], [0.41, 11.57, 0.42], [2.07, 7.91, 6.37], [0.49, 7.13, 3.05], [6.51, 9.35, 6.9], [3.08, 4.94, 12.45], [10.2, 11.43, 3.08], [1.72, 3.67, 0.74], [12.78, 12.32, 5.29], [7.54, 6.31, 0.55], [12.0, 8.81, 11.75], [8.53, 11.79, 10.13], [6.98, 4.99, 5.85], [11.44, 5.26, 9.5]], "Se": [[2.34, 9.87, 10.63], [13.25, 11.82, 7.77], [13.79, 1.72, 7.4], [10.02, 3.85, 13.72], [9.93, 10.21, 0.52]]}}, "density": {"method": "The volume that VASP's r²SCAN+rVV10 gave after the learned potential's quench.", "known_error": "It was about 4% under the measured density in 32 chalcogenide glasses and films.", "g_per_cm3": 4.03}, "thermal_conductivity": {"method": "Calculated by the harmonic theory of Allen and Feldman, in r²SCAN+rVV10 without spin, by our plane-wave PAW DFT code. That relaxed the cell's atoms again at its volume, to 0.003 eV/Å, and found its force constants by perturbation theory, at 300 eV and Γ. They were interpolated to 4×4×4 wavevectors, with the long-ranged forces of the Born charges. A mode's diffusivity sums its couplings to the others by the heat flux, and we gave that sum's delta function a Gaussian's standard deviation of 0.5 meV, which is four spacings of the lower half of the modes. The modes have Bose–Einstein statistics, and the structure is frozen at every temperature. Anharmonicity, the long free paths of sound waves, any electrons' heat and a film's interfaces are left out.", "known_error": "It usually reads low, and it failed its check on changes. For about 35 chalcogenide glasses and films at room temperature, it gave a median of about 0.75 of the measured value, and 0.6 to 1.15 for eight in ten. Most bulk selenides read about 0.7, as did Ge₂Sb₂Te₅, the best-measured film, while one laboratory's films and two Te-rich glasses mostly read high. It followed the changes among bulk Ge–Ga–Se glasses, but among like tellurides it did worse than assuming none. Other temperatures are unchecked, and many such glasses soften or crystallise below 600 K.", "at_300_k_w_per_m_k": 0.178, "along_x_y_and_z_at_300_k_w_per_m_k": [0.181, 0.165, 0.189], "by_temperature_w_per_m_k": {"100 K": 0.15, "150 K": 0.165, "200 K": 0.172, "250 K": 0.176, "300 K": 0.178, "400 K": 0.181, "500 K": 0.182, "600 K": 0.183}}, "dielectric_response": {"method": "Perturbation theory in r²SCAN+rVV10 by our DFT code, on one shifted k-point, with the ions' part from the harmonic modes at Γ. One soft mode can dominate that part in a cell.", "known_error": "These weren't checked against measurements, and defect levels in a quenched cell's gap can inflate them. In 99 chalcogenide cells the electronic constant was a median 6% above that of a method in VASP, and the static one 9%. In this cell, the program warned that the k-points may be too few for this response.", "electronic_dielectric_constant": 8.91, "static_dielectric_constant": 20.8, "mean_born_charges_e": {"Ge": 2.41, "S": -2.01, "Sb": 2.24, "Se": -1.64}}, "run_times": ["r²SCAN+rVV10 relaxation, perturbation theory with a field and Allen–Feldman sums in our DFT code (100 atoms): 666 s on 16 vCPUs (AMD EPYC)."]}